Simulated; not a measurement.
{"formula": "CaPd2", "space_group": "P6_3/mmc", "property": "relaxed structure and formation energy", "method": {"name": "r²SCAN", "program": "dft", "known_error": "On alloys and other crystals with few anions or none in our tests, it missed measured formation enthalpies by 0.05 eV per atom and volumes by 1.5% on average. Its competing phases and elements may have used any of our builds. Put on one zero, their energies agreed within 0.13 meV per atom in nine of ten, but about one magnetic run in fifty ended in another state."}, "notes": ["A learned potential took the relaxation's first steps, and DFT finished it. No distortion of lower symmetry was looked for, except any that an order of spins or orbitals brings, so the crystal may be unstable against one.", "The hull is built from a list of measured and predicted phases of these elements, in the same method. Most of those were relaxed by a learned potential and then loosely by DFT, which in a few left the potential's cell as it was.", "In our tests the cohesive energies of 22 transition metals missed by 0.4 eV per atom on average, and a compound carries its elements' errors in proportion.", "The states at the Fermi level are averaged over about 0.1 eV.", "A label such as Pd1 counts that element's sites, in the structure's order.", "The formation energy is relative to fcc Ca and fcc Pd (ferromagnetic in r²SCAN, unlike the real metal; the moments lower that metal by about 10 meV per Pd atom)."], "structure": {"cell": {"a": 5.414, "c": 8.898}, "sites": [["Ca", "4f", "1/3", "2/3", 0.0649], ["Pd", "2a", 0, 0, 0], ["Pd", "6h", 0.8315, 0.663, 0.25]], "relaxed_in": "r²SCAN", "before_relaxation": {"source": "a calculated one from the Alexandria database", "space_group": "P6_3/mmc", "cell": {"a": 5.466, "c": 8.971}, "sites": [["Ca", "4f", "1/3", "2/3", 0.0644], ["Pd", "2a", 0, 0, 0], ["Pd", "6h", 0.8313, 0.6626, 0.25]]}}, "values": {"formation_energy_eV_per_atom": -0.693, "energy_above_hull_meV_per_atom": 23, "cohesive_energy_eV_per_atom": 4.12, "band_gap_eV": 0.0, "states_at_fermi_level_per_eV_per_atom": 0.31, "unenhanced_sommerfeld_coefficient_mJ_per_K2_per_mol_of_atoms": 0.74, "density_g_per_cm3": 7.44, "volume_Å3_per_atom": 18.82, "magnetic_order": "none", "dimensions_of_bonding": 3, "is_polar": false, "nearest_neighbours_Å": {"Pd–Pd": 2.68, "Ca–Pd": 3.17}, "neighbours": {"Ca": "12 Pd (6 at 3.17, 3 at 3.18 and 3 at 3.20 Å) and 4 Ca (1 at 3.29 and 3 at 3.33 Å)", "Pd1": "6 Pd at 2.73 Å and 6 Ca at 3.18 Å [icosahedron]", "Pd2": "6 Pd (2 at 2.68, 2 at 2.73 and 2 at 2.74 Å) and 6 Ca (4 at 3.17 and 2 at 3.20 Å) [icosahedron]"}, "lowest_mixture_of_other_formulas": [{"formula": "Ca2Pd3", "space_group": "Immm", "share_of_atoms": 0.556, "formation_energy_eV_per_atom": -0.69, "structure_is_from": "Alexandria"}, {"formula": "CaPd3", "space_group": "R-3m", "share_of_atoms": 0.444, "formation_energy_eV_per_atom": -0.571, "structure_is_by_analogy": true}], "energy_above_that_mixture_meV_per_atom": -56}, "notes_on_the_results": {"notes": ["The crystal lies 23 meV per atom above another structure of this formula, one from the Materials Project in space group Fd-3m. That structure has a formation energy of −0.716 eV per atom and 18.8 Å³ per atom, and is listed with 6 atoms in its primitive cell. On its own mesh of k-points, that structure's gap is zero in r²SCAN. The Materials Project or the COD lists a sample in that space group.", "The relaxed crystal is itself among the listed phases, one built by analogy with a form of CaPt₂.", "No lower state came from starting with parallel spins."]}, "run_times": {"relaxation_and_ground_state": ["The learned potential PET-MAD, first guess at the structure, which DFT may not use (12 atoms): 14 s on 4 vCPUs (AMD EPYC).", "r²SCAN single point, 5 runs (12 atoms): from 16 s (196 k-points, light settings) to 35 s (486 k-points) on 4 vCPUs (Intel Xeon), summing to 2.2 min.", "r²SCAN relaxation (12 atoms, 245 k-points, 5 steps): 10 s on 16 vCPUs (Intel Xeon).", "r²SCAN single point with band energies (12 atoms, 320 k-points, bands at 95 k-points): 17 s on 16 vCPUs (Intel Xeon).", "Together these used 17 vCPU-minutes."]}}